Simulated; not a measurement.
{"formula": "C8H12Br2Se", "space_group": "C2/c", "property": "refractive index and optical absorption", "method": {"name": "r²SCAN+rVV10 by independent particles, moved to HSE06's gap, without excitons, local fields, phonons or spin–orbit coupling", "program": "dft", "known_error": "In our tests on three crystals of molecules or rare-gas atoms the refractive index was 6 to 9% too high, partly because their relaxed cells are denser than the measured ones."}, "notes": ["Local fields, which are strong in a molecule or a molecular ion, would lower the index most along its bonds, and can halve the birefringence.", "The onsets rest on HSE06's gap, which is too narrow in such crystals, and leave out excitons, which lower a real edge and so take back much of that error, or reverse it. In our two tests, that gap lay 0.3 and 0.4 eV above the measured edge of absorption.", "Coordinates of k are in the reciprocal axes of the conventional cell.", "The remaining notes are on the crystal's structure and ground state.", "In a crystal of molecules, the gap in r²SCAN+rVV10 was typically 35 to 45% narrower than by G₀W₀ in our tests."], "structure": {"cell": {"a": 12.643, "b": 10.085, "c": 7.565, "beta": 96.05}, "sites": [["C", "8f", 0.0218, 0.2236, 0.0132], ["C", "8f", 0.075, 0.1507, 0.4265], ["C", "8f", 0.0887, 0.3043, 0.1532], ["C", "8f", 0.1427, 0.2347, 0.3152], ["H", "8f", 0.0054, 0.2917, 0.5943], ["H", "8f", 0.05, 0.0611, 0.3531], ["H", "8f", 0.0734, 0.1508, 0.9573], ["H", "8f", 0.125, 0.1172, 0.5448], ["H", "8f", 0.1478, 0.3607, 0.0897], ["H", "8f", 0.1897, 0.3068, 0.3969], ["Se", "4e", 0, 0.4425, 0.25], ["Br", "8f", 0.2427, 0.3854, 0.7649]], "relaxed_in": "r²SCAN+rVV10", "starting_structure": "a measured one from the Crystallography Open Database"}, "values": {"refractive_index_at_long_wavelengths": 1.86, "electronic_permittivity": 3.45, "refractive_index_at_589_nm": 1.9, "refractive_index_at_589_nm_by_polarisation": {"at 19° from c": 1.74, "along b": 1.94, "at 13° from a": 2.02}, "birefringence_at_long_wavelengths": 0.24, "birefringence_at_589_nm": 0.279, "abbe_number": 23, "onset_of_direct_absorption_at_1_per_μm_eV": 3.59, "onset_above_band_gap_eV": 0.07, "onset_of_direct_absorption_at_10_per_μm_eV": 4.2, "direct_absorption_at_589_nm_per_μm": 0, "efficiency_of_an_ideal_solar_cell_0.5_μm_thick_by_direct_absorption_percent": 0.9}, "ground_state": {"method": "r²SCAN+rVV10", "program": "dft", "energy_above_hull_meV_per_atom": 82, "magnetic_order": "none"}, "notes_on_the_results": {"notes": ["Every transition is moved up by 0.80 eV, which makes the least direct gap 3.52 eV, as in HSE06. That is also its band gap.", "The transition across r²SCAN+rVV10's least direct gap, at the zone-boundary point k = (1, 0, 0), is weak: its Kane energy 2|p|²/m is 0.60 eV, as a mean over polarisations. The first transition at that point whose mean Kane energy is 1 eV or more lies 0.51 eV higher.", "Some polarisation reaches 1 per μm at 3.53 eV, and at 3.94 eV all of them do, a spread of 0.41 eV. The first polarisation lies along b and the last perpendicular to the ab plane, 90° apart.", "Up to 11 eV, the mean ε₂, smoothed by 0.1 eV, has peaks of 1.3 at 4.7 eV, 3.2 at 6.3 eV and 3.2 at 8.1 eV."]}, "run_times": {"this_property": ["HSE06 single point with band energies (46 atoms, 3×3×3 k-mesh, bands at 5 k-points): 27 s on 16 vCPUs (AMD EPYC).", "r²SCAN+rVV10 single point with independent-particle optics (46 atoms, 36 k-points, 188 bands, k·p interpolation between the k-points): 22 s on 16 vCPUs (AMD EPYC).", "r²SCAN+rVV10 single point with independent-particle optics (46 atoms, 36 k-points, 1 k-point for the optics, 66 empty bands): 19 s on 16 vCPUs (AMD EPYC).", "Together these used 18 vCPU-minutes."]}}